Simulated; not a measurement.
{"formula": "Ca2Ni3RhGa4", "space_group": "P-4m2", "property": "electric field gradients and quadrupole couplings", "method": {"name": "r²SCAN", "program": "our DFT code", "known_error": "In our tests on 74 crystals, 83 quadrupole couplings of various elements lay typically 10% from the measured ones, and within 25% four times in five, though small ones can be far off."}, "notes": ["The gradients are for atoms at rest. Vzz is the tensor's principal value of largest size. A coupling is the size of eQVzz/h, for the isotope's tabulated quadrupole moment Q (Stone, IAEA, INDC(NDS)-0833, 2021). A site's number counts its element's sites in the structure's order."], "caution": "Some of these results are doubtful; see the notes after them.", "structure": {"cell": {"a": 4.138, "c": 9.772}, "sites": [["Ca", "2g", 0, 0.5, 0.2478], ["Ni", "1a", 0, 0, 0], ["Ni", "2g", 0, 0.5, 0.6259], ["Rh", "1b", 0.5, 0.5, 0], ["Ga", "1c", 0.5, 0.5, 0.5], ["Ga", "1d", 0, 0, 0.5], ["Ga", "2g", 0, 0.5, 0.8686]], "relaxed_in": "r²SCAN", "starting_structure": "a calculated one from the Alexandria database"}, "values": {"sites": {"Ca": {"Vzz_1e21_V_per_m2": -0.3, "asymmetry": 0.95, "isotope": "43Ca", "quadrupole_coupling_size_MHz": 0.299, "highest_NQR_line_MHz": 0.058}, "Ni1": {"Vzz_1e21_V_per_m2": 1.33, "asymmetry": 0.0, "isotope": "61Ni", "quadrupole_coupling_size_MHz": 5.2, "highest_NQR_line_MHz": 2.6}, "Ni2": {"Vzz_1e21_V_per_m2": 0.22, "asymmetry": 0.32, "isotope": "61Ni", "quadrupole_coupling_size_MHz": 0.856, "highest_NQR_line_MHz": 0.435}, "Rh": {"Vzz_1e21_V_per_m2": 4.54, "asymmetry": 0.0}, "Ga1": {"Vzz_1e21_V_per_m2": -0.83, "asymmetry": 0.0, "Vzz_axis": "along c", "isotope": "69Ga", "quadrupole_coupling_size_MHz": 3.42, "highest_NQR_line_MHz": 1.71}, "Ga2": {"Vzz_1e21_V_per_m2": -0.21, "asymmetry": 0.0, "Vzz_axis": "along c", "isotope": "69Ga", "quadrupole_coupling_size_MHz": 0.887, "highest_NQR_line_MHz": 0.443}, "Ga3": {"Vzz_1e21_V_per_m2": 3.7, "asymmetry": 0.92, "Vzz_axis": "at right angles to c", "isotope": "69Ga", "quadrupole_coupling_size_MHz": 15.3, "highest_NQR_line_MHz": 8.66}}}, "ground_state": {"method": "r²SCAN", "program": "our DFT code", "energy_above_hull_meV_per_atom": 30, "magnetic_order": "none"}, "notes_on_the_results": {"notes": ["At Ga2, a coarser mesh of k-points changes the gradient by 6%.", "By Löwdin's projections, Ga1's p orbital along the axis of Vzz holds 0.85 electrons, and the two across it 0.76 each on average; Ga2's p orbital along the axis of Vzz holds 0.85 electrons, and the two across it 0.76 each on average; Ga3's p orbital along the axis of Vzz holds 0.81 electrons, and the two across it 0.82 each on average. These counts move charge from anions to cations, so they compare only between sites with like neighbours, and to about 0.03 electron. In our tests an imbalance of under 0.2 electron followed the gradient poorly.", "The gradient at Ni1 and Ni2 is less sure than the known error says. In our repeats of gradients over 0.3 × 10²¹ V/m² that passed our other checks, our DFT code's and VASP's sizes differed by over a quarter at 17 of 48 sites of Ni and 12 of 44 of Ir, against 4% of all others.", "At Ca, Ni1, Ni2 and Rh, a coarser mesh of k-points may change the gradient by up to a quarter, or by 0.04 × 10²¹ V/m² where it is small.", "Where the asymmetry is near 1, Vzz's sign and axis say little."]}, "run_times": {"this_property": ["Our DFT code, r²SCAN single point with electric field gradients (10 atoms, 2,352 k-points): 38 s on 16 vCPUs (AMD EPYC).", "Our DFT code, r²SCAN single point with electric field gradients (10 atoms, 1,152 k-points): 68 s on 4 vCPUs (AMD EPYC).", "Our DFT code, r²SCAN single point (10 atoms, 576 k-points): 56 s on 4 vCPUs (AMD EPYC).", "Together these used 18 vCPU-minutes."]}}